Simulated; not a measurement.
{"formula": "TaNiCu2", "space_group": "Pmmn", "property": "relaxed structure and formation energy", "method": {"name": "r²SCAN", "program": "dft", "known_error": "On alloys and other crystals with few anions or none in our tests, it missed measured formation enthalpies by 0.05 eV per atom and volumes by 1.5% on average. Its competing phases and elements may have used any of our builds. Put on one zero, their energies agreed within 0.13 meV per atom in nine of ten, but about one magnetic run in fifty ended in another state."}, "notes": ["A learned potential took the relaxation's first steps, and DFT finished it. No distortion of lower symmetry was looked for, except any that an order of spins or orbitals brings, so the crystal may be unstable against one.", "The values with spin–orbit coupling rest on a further run, with no atom moved. All the others leave it out.", "The hull is built from a list of measured and predicted phases of these elements, in the same method. Most of those were relaxed by a learned potential and then loosely by DFT, which in a few left the potential's cell as it was.", "In our tests the cohesive energies of 22 transition metals missed by 0.4 eV per atom on average, and a compound carries its elements' errors in proportion.", "The states at the Fermi level are averaged over about 0.1 eV.", "The formation energy is relative to bcc Ta, ferromagnetic fcc Ni and fcc Cu.", "Our list of phases has no other structure of this formula, so none was compared."], "values": {"formation_energy_eV_per_atom": -0.061, "energy_above_hull_meV_per_atom": 83, "cohesive_energy_eV_per_atom": 5.16, "band_gap_eV": 0.0, "states_at_fermi_level_per_eV_per_atom": 0.51, "unenhanced_sommerfeld_coefficient_mJ_per_K2_per_mol_of_atoms": 1.21, "density_g_per_cm3": 11.98, "volume_Å3_per_atom": 12.71, "magnetic_order": "none", "formation_energy_with_spin_orbit_eV_per_atom": -0.063, "band_gap_with_spin_orbit_eV": 0.0, "states_at_fermi_level_with_spin_orbit_per_eV_per_atom": 0.5, "dimensions_of_bonding": 3, "is_polar": false, "nearest_neighbours_Å": {"Cu–Cu": 2.51, "Ta–Ni": 2.53}, "neighbours": {"Ta": "4 Ni (2 at 2.53 and 2 at 2.61 Å) and 8 Cu (2 at 2.59, 2 at 2.67 and 4 at 2.69 Å) [anticuboctahedron]", "Ni": "4 Ta (2 at 2.53 and 2 at 2.61 Å) and 8 Cu (2 at 2.55, 4 at 2.67 and 2 at 2.68 Å) [anticuboctahedron]", "Cu": "4 Cu (2 at 2.51, 1 at 2.58 and 1 at 2.64 Å), 4 Ni (1 at 2.55, 2 at 2.67 and 1 at 2.68 Å) and 4 Ta (1 at 2.59, 1 at 2.67 and 2 at 2.69 Å) [anticuboctahedron]"}, "shortest_distances_of_other_pairs_Å": {"Ta–Ta": 3.59, "Ni–Ni": 3.68}, "lowest_mixture_of_other_formulas": [{"formula": "Cu", "share_of_atoms": 0.5}, {"formula": "Ta2Ni", "space_group": "I4/mcm", "share_of_atoms": 0.3, "formation_energy_eV_per_atom": -0.253, "structure_is_from": "the Materials Project"}, {"formula": "TaNi3", "space_group": "I4/mmm", "share_of_atoms": 0.2, "formation_energy_eV_per_atom": -0.341, "structure_is_from": "the Materials Project"}], "energy_above_that_mixture_meV_per_atom": 83}, "structure": {"origin_choice": 2, "cell": {"a": 4.284, "b": 5.219, "c": 4.546}, "sites": [["Ta", "2a", 0.25, 0.25, 0.1346], ["Ni", "2b", 0.25, 0.75, 0.1608], ["Cu", "4e", 0.25, 0.5031, 0.6442]], "relaxed_in": "r²SCAN", "before_relaxation": {"source": "a calculated one from the Open Quantum Materials Database", "space_group": "Pmmn", "origin_choice": 2, "cell": {"a": 4.316, "b": 5.252, "c": 4.572}, "sites": [["Ta", "2a", 0.25, 0.25, 0.1355], ["Ni", "2b", 0.25, 0.75, 0.1581], ["Cu", "4e", 0.25, 0.5034, 0.6454]]}}, "notes_on_the_results": {"notes": ["No lower state came from starting with parallel or opposed spins."]}, "run_times": {"relaxation_and_ground_state": ["The learned potential PET-OMat, first guess at the structure, which DFT may not use (8 atoms): 8 s on 4 vCPUs (Intel Xeon).", "r²SCAN single point, 10 runs (8 atoms): from 11 s (336 k-points, light settings) to 29 s (300 k-points, spin-polarised, light settings) on 4 vCPUs, summing to 3.0 min.", "r²SCAN single point, 4 runs (16 atoms, spin-polarised, light settings): from 11 s (168 k-points) to 14 s (192 k-points) on 16 vCPUs (AMD EPYC), summing to 51 s.", "r²SCAN relaxation (8 atoms, 360 k-points, 6 steps): 8 s on 16 vCPUs (AMD EPYC).", "r²SCAN single point with band energies (8 atoms, 448 k-points, bands at 360 k-points): 10 s on 16 vCPUs (AMD EPYC).", "r²SCAN single point with density of states (8 atoms, 216 k-points, 1,728-point k-mesh for the density of states): 9 s on 16 vCPUs (AMD EPYC).", "r²SCAN+SOC single point with density of states (8 atoms, 216 k-points, 1,728-point k-mesh for the density of states): 28 s on 16 vCPUs (AMD EPYC).", "Together these used 41 vCPU-minutes."]}}